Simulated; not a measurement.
{"formula": "Zn2InO2(PO4)", "space_group": "C2/c", "property": "phonon spectrum", "method": {"name": "harmonic phonons by finite displacements in r²SCAN", "program": "Our DFT code for the forces and phonopy 4.13 for the interpolation, with our own scripts for the force constants and sums", "known_error": "In our tests of r²SCAN, 11 of 136 crystals with a measured structure had an imaginary mode, and in 7 crystals whose lowest mode was at 20i to 73i cm⁻¹, VASP's lay within 9 cm⁻¹ of it."}, "notes": ["The force constants are from frozen waves at 6 distinct wavevectors, on a superlattice that is at least 12 Å across.", "The LO–TO splitting is from Born charges and ε∞ found by perturbation theory in our DFT code with r²SCAN.", "The optical frequencies at Γ are without the shift of the longitudinal modes.", "The zone's boundary is listed only where a wave doubles the cell.", "The dispersion's lines are in the reciprocal axes of the conventional cell, and run from Γ up to the wave that doubles the primitive cell. A point with * is interpolated, which is least sure for the lowest branches, and can make a real mode imaginary. At ζ = 0 the longitudinal modes have their shift for that direction. A mode with * that lies below the lowest calculated one may be the interpolation's own error.", "A negative frequency is an imaginary one.", "Wavevectors q are in the reciprocal axes of the conventional cell.", "The remaining notes are on the crystal's structure and ground state.", "The gap in r²SCAN is typically 20 to 30% too narrow, by our tests."], "caution": "Some of these results are doubtful; see the notes after them.", "values": {"has_imaginary_modes": true, "most_imaginary_frequency_cm-1": -115, "most_imaginary_at": "q = (1, 0, 0)", "highest_frequency_cm-1": 1141, "optical_frequencies_at_gamma_cm-1": [-98, -74, 59, 75, 79, 87, 109, 130, 138, 141, 141, 155, 159, 168, 188, 189, 194, 197, 208, 226, 239, 252, 255, 266, 292, 294, 320, 326, 348, 366, 368, 381, 409, 427, 433, 458, 500, 510, 516, 522, 541, 553, 557, 558, 561, 584, 597, 597, 617, 974, 975, 989, 1012, 1078, 1078, 1081, 1085], "highest_longitudinal_frequency_at_gamma_cm-1": 1141, "frequencies_at_zone_boundary_cm-1": {"q = (1, 0, 0)": [-115, -62, 65, 72, 77, 78, 90, 95, 102, 120, 128, 134, 137, 148, 154, 161, 173, 179, 184, 211, 216, 222, 222, 226, 232, 253, 257, 276, 309, 315, 319, 357, 357, 380, 395, 406, 424, 447, 465, 497, 508, 528, 530, 538, 557, 559, 576, 578, 591, 595, 603, 615, 975, 979, 990, 1014, 1079, 1082, 1089, 1124], "q = (1/2, 1/2, 1/2)": [-102, -60, 71, 73, 94, 103, 108, 108, 113, 122, 133, 137, 143, 144, 156, 171, 173, 184, 195, 197, 206, 221, 227, 239, 247, 253, 255, 260, 270, 289, 334, 344, 382, 385, 390, 404, 434, 440, 467, 478, 490, 527, 534, 549, 560, 570, 572, 573, 578, 584, 618, 620, 977, 978, 1003, 1006, 1083, 1087, 1092, 1113], "q = (1/2, 1/2, 0)": [-101, -82, 49, 77, 82, 87, 94, 101, 109, 111, 111, 126, 143, 146, 158, 161, 168, 177, 200, 201, 217, 225, 234, 242, 245, 252, 258, 272, 297, 313, 325, 338, 366, 374, 397, 415, 415, 455, 474, 477, 506, 513, 537, 548, 559, 563, 566, 576, 582, 594, 612, 628, 978, 982, 984, 1014, 1072, 1079, 1089, 1136], "q = (1, 0, 1/2)": [-91, -91, 67, 67, 85, 85, 107, 107, 122, 122, 132, 132, 144, 144, 158, 158, 177, 177, 192, 192, 214, 214, 232, 232, 243, 243, 251, 251, 290, 290, 333, 333, 386, 386, 405, 405, 432, 432, 476, 476, 515, 515, 534, 534, 556, 556, 575, 575, 594, 594, 610, 610, 983, 983, 1019, 1019, 1076, 1076, 1096, 1096], "q = (0, 0, 1/2)": [-67, -67, 52, 52, 80, 80, 88, 88, 113, 113, 125, 125, 139, 139, 159, 159, 182, 182, 195, 195, 217, 217, 228, 228, 247, 247, 275, 275, 301, 301, 339, 339, 381, 381, 405, 405, 433, 433, 478, 478, 513, 513, 547, 547, 551, 551, 559, 559, 594, 594, 612, 612, 983, 983, 1020, 1020, 1077, 1077, 1093, 1093]}, "dispersion_cm-1": {"(ζ, 0, 0)": {"ζ = 0": [-98, -69, 0, 0, 0, 59, 75, 79, 87, 110, 130, 138, 141, 141, 155, 161, 168, 188, 189, 197, 208, 211, 226, 241, 252, 255, 282, 292, 320, 326, 326, 348, 366, 368, 381, 409, 427, 433, 480, 500, 510, 516, 527, 541, 557, 558, 561, 572, 597, 597, 617, 618, 974, 980, 989, 1012, 1078, 1078, 1081, 1132], "ζ = 1/2*": [-95, -82, 46, 50, 63, 79, 88, 89, 97, 106, 122, 135, 136, 143, 148, 156, 177, 182, 186, 212, 214, 215, 223, 233, 239, 255, 272, 286, 314, 319, 320, 355, 361, 368, 395, 413, 425, 428, 480, 488, 512, 522, 534, 542, 553, 555, 570, 576, 590, 600, 610, 617, 975, 980, 989, 1013, 1079, 1081, 1083, 1129], "ζ = 1": [-115, -62, 65, 72, 77, 78, 90, 95, 102, 120, 128, 134, 137, 148, 154, 161, 173, 179, 184, 211, 216, 222, 222, 226, 232, 253, 257, 276, 309, 315, 319, 357, 357, 380, 395, 406, 424, 447, 465, 497, 508, 528, 530, 538, 557, 559, 576, 578, 591, 595, 603, 615, 975, 979, 990, 1014, 1079, 1082, 1089, 1124]}, "(0, ζ, 0)": {"ζ = 0": [-98, -74, 0, 0, 0, 59, 79, 87, 93, 109, 130, 141, 141, 155, 159, 167, 177, 188, 189, 194, 199, 208, 239, 252, 255, 266, 274, 292, 294, 320, 326, 361, 366, 368, 381, 409, 427, 449, 458, 510, 511, 516, 522, 541, 553, 557, 561, 581, 584, 597, 617, 627, 975, 977, 989, 1012, 1078, 1081, 1085, 1141], "ζ = 1/2*": [-110, -76, 58, 71, 82, 90, 92, 105, 105, 111, 120, 132, 140, 151, 152, 159, 167, 175, 202, 210, 215, 221, 235, 237, 244, 257, 257, 270, 298, 313, 319, 343, 365, 380, 388, 409, 430, 456, 467, 479, 505, 513, 534, 547, 559, 566, 570, 577, 579, 589, 612, 627, 977, 982, 984, 1014, 1070, 1078, 1097, 1132], "ζ = 3/4*": [-116, -65, 56, 66, 79, 87, 98, 100, 106, 118, 131, 134, 143, 151, 156, 163, 168, 176, 196, 202, 204, 225, 231, 236, 240, 246, 259, 269, 297, 311, 331, 340, 365, 383, 391, 409, 425, 449, 467, 488, 510, 518, 534, 544, 558, 558, 574, 576, 588, 597, 603, 623, 978, 979, 988, 1014, 1071, 1078, 1112, 1114], "ζ = 1": [-115, -62, 65, 72, 77, 78, 90, 95, 102, 120, 128, 134, 137, 148, 154, 161, 173, 179, 184, 211, 216, 222, 222, 226, 232, 253, 257, 276, 309, 315, 319, 357, 357, 380, 395, 406, 424, 447, 465, 497, 508, 528, 530, 538, 557, 559, 576, 578, 591, 595, 603, 615, 975, 979, 990, 1014, 1079, 1082, 1089, 1124]}, "(0, 0, ζ)": {"ζ = 0": [-98, -70, 0, 0, 0, 59, 75, 79, 87, 110, 130, 138, 141, 141, 155, 159, 168, 188, 189, 194, 197, 208, 226, 252, 255, 255, 266, 292, 320, 322, 326, 348, 366, 381, 409, 409, 427, 433, 485, 500, 510, 516, 531, 541, 557, 558, 559, 561, 593, 597, 597, 617, 974, 989, 1012, 1024, 1078, 1078, 1081, 1106], "ζ = 1/4*": [-84, -67, 32, 42, 59, 73, 78, 80, 91, 116, 117, 130, 146, 147, 157, 170, 180, 181, 185, 193, 198, 215, 227, 240, 252, 255, 268, 284, 310, 314, 331, 344, 372, 382, 406, 408, 430, 432, 480, 490, 513, 513, 537, 544, 554, 556, 559, 560, 594, 595, 603, 617, 977, 987, 1015, 1023, 1077, 1078, 1085, 1102], "ζ = 1/2": [-67, -67, 52, 52, 80, 80, 88, 88, 113, 113, 125, 125, 139, 139, 159, 159, 182, 182, 195, 195, 217, 217, 228, 228, 247, 247, 275, 275, 301, 301, 339, 339, 381, 381, 405, 405, 433, 433, 478, 478, 513, 513, 547, 547, 551, 551, 559, 559, 594, 594, 612, 612, 983, 983, 1020, 1020, 1077, 1077, 1093, 1093]}}, "density_of_states": {"bin_width_cm-1": 100, "percent_of_modes": [9, 20, 17, 9, 9, 16, 3, 0, 0, 4, 7, 2], "percent_imaginary": 3.3}, "mean_frequency_cm-1": null, "zero_point_energy_meV_per_atom": null, "vibrational_entropy_J_per_K_mol_atoms": null, "isochoric_heat_capacity_J_per_K_mol_atoms": null}, "structure": {"cell": {"a": 11.473, "b": 6.41, "c": 6.545, "beta": 105.05}, "sites": [["Zn", "8f", 0.2326, 0.0837, 0.1397], ["In", "4e", 0, 0.8083, 0.25], ["P", "4e", 0, 0.3308, 0.25], ["O", "8f", 0.039, 0.1817, 0.0942], ["O", "8f", 0.1018, 0.4732, 0.3688], ["O", "8f", 0.1861, 0.1319, 0.8147]], "relaxed_in": "r²SCAN", "starting_structure": "a calculated one from the Alexandria database"}, "ground_state": {"method": "r²SCAN", "program": "our DFT code", "energy_above_hull_meV_per_atom": 36, "magnetic_order": "none"}, "notes_on_the_results": {"notes": ["There are imaginary modes at 6 of the 6 wavevectors that were calculated. The lowest calculated mode is 115i cm⁻¹ at the zone-boundary point q = (1, 0, 0). It has 85% of its kinetic energy on O. O moves furthest. So the crystal would distort at 0 K, unless zero-point motion prevents it. Heat can make such a structure stable, which harmonic phonons can't show.", "The sums over the modes don't count as values, since they need every mode to be real. With every imaginary mode, which is 3.3% of all, taken as a real one of the same size, the sums over the zone give a mean frequency of 403 cm⁻¹, a zero-point energy of 74.9 meV per atom, and at 298 K an entropy of 20.3 and a heat capacity of 18.1 J/(K·mol of atoms). The lowest gap in the spectrum runs from 628 to 974 cm⁻¹."]}, "run_times": {"this_property": ["Our DFT code, r²SCAN single point (20 atoms, 120 k-points): 26 s on 4 vCPUs (Intel Xeon).", "Our DFT code, r²SCAN single point, 139 runs: from 10 s (20 atoms, 120 k-points) to 73 s (40 atoms, 60 k-points) on 16 vCPUs (Intel Xeon), summing to 89 min.", "Our DFT code, r²SCAN DFPT permittivity and Born charges with their ground state (20 atoms, 72 k-points, further k-points of its own for the field's response): 24 s on 16 vCPUs (Intel Xeon).", "phonopy, phonon spectrum and thermal properties from given force constants (20 atoms): 32 s on 4 vCPUs (Intel Xeon).", "phonopy, phonon density of states from given force constants (20 atoms): 14 s on 4 vCPUs (Intel Xeon).", "phonopy, phonon dispersion from given force constants (20 atoms): 1 s on 4 vCPUs (Intel Xeon).", "Together these used 24 vCPU-hours."]}}